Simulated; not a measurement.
{"formula": "RbTbSe2", "space_group": "R-3m", "property": "relaxed structure and ground state", "method": {"name": "optB86b-vdW", "program": "VASP 6.6.1", "in_general": "The crystal is relaxed with density functional theory in VASP, a plane-wave PAW code, using optB86b-vdW, a nonlocal van der Waals functional, with spin. DFT starts from a learned potential's guess (PET-MAD or PET-OMat) where that lies near the starting structure, and from the starting structure too where the guess goes far. A few collinear magnetic orders are tried wherever a moment survives, and the relaxation keeps the starting symmetry unless such an order lowers it. All this is at 0 K, for perfectly ordered crystals, without zero-point energy, spin–orbit coupling or a Hubbard U. VASP gives the energies, forces and stresses, and our own optimiser moves the atoms and the cell, with the stress corrected for the finite cutoff.", "caveats": ["Holding 4f in the core can leave false steps in formation energy against La and Lu, which keep it in the valence. We haven't measured them in optB86b-vdW. A frozen 4f shell overstates the lanthanides' contraction. In our r²SCAN tests against measured cells, insulators' volumes were typically 2% too large with Pr or Nd and 1 to 2% too small with Dy to Tm, against 0.5% too large with Y, La or Lu.", "Our PAW files hold the 4f electrons of Tb in the core, as those of a trivalent ion, so its 4f moments and levels are left out unless a method treats that shell by name."]}, "notes": ["Tb is calculated as trivalent, with its 4f electrons held in the core, so their moment and levels are left out.", "Holding 4f in the core can leave false steps in formation energy against La and Lu, which keep it in the valence. We haven't measured them in optB86b-vdW. A frozen 4f shell overstates the lanthanides' contraction. In our r²SCAN tests against measured cells, insulators' volumes were typically 2% too large with Pr or Nd and 1 to 2% too small with Dy to Tm, against 0.5% too large with Y, La or Lu."], "structure": {"cell": {"a": 4.208, "c": 23.715}, "sites": [["Rb", "3a", 0, 0, 0], ["Tb", "3b", 0, 0, 0.5], ["Se", "6c", 0, 0, 0.233]], "relaxed_in": "optB86b-vdW", "starting_structure": "a measured one from the Crystallography Open Database", "before_relaxation": {"space_group": "R-3m", "cell": {"a": 4.22, "c": 23.631}, "sites": [["Rb", "3a", 0, 0, 0], ["Tb", "3b", 0, 0, 0.5], ["Se", "6c", 0, 0, 0.2327]]}}, "values": {"volume_Å3_per_atom": 30.31, "density_g_per_cm3": 5.51, "formation_energy_eV_per_atom": -1.801, "band_gap_eV": 1.82, "least_direct_gap_eV": 2.53, "magnetic_order_without_4f_moments": "none"}, "measured": ["Measured at 153 K: a = 4.220 Å and c = 23.631 Å (Deng et al., Inorganic Chemistry, 2002; COD 4318775). The relaxed volume is 0.2% smaller. In the measured cell, the relaxed fractional coordinates put every atom within 0.01 Å of its measured place."], "notes_on_the_results": {"notes": ["Relaxed RbTbSe₂: space group R-3m, 4 atoms in the primitive cell, 30.31 Å³ per atom, 5.51 g/cm³", "Neighbours: Rb has 6 Se at 3.40 Å [RbSe₆ octahedron, angles 76 to 104°]. Tb has 6 Se at 2.89 Å [TbSe₆ octahedron, angles 87 to 93°]. Se has 3 Tb at 2.89 Å and 3 Rb at 3.40 Å.", "Formation energy: −1.801 eV per atom, from bcc Rb (space group Im-3m), hcp Tb (space group P6_3/mmc) and trigonal Se (space group P3_121).", "Magnetism: no moments survive from a start with parallel spins. Tb's 4f moment is left out, since its 4f electrons are held in the core.", "Band gap (optB86b-vdW): 1.82 eV, indirect, from Γ to the zone-boundary point k = (0, 0.5, 1). The least direct gap is 2.53 eV, at the zone-boundary point k = (0, 0.5, 1). Here k is in the reciprocal axes of the conventional cell."]}, "run_times": {"this_calculation": ["VASP, optB86b-vdW single point, 2 runs (4 atoms): 25 s (196 k-points) and 28 s (49 k-points, spin-polarised, light settings) on 16 vCPUs.", "The learned potential PET-OMat, finite-difference Hessian to precondition DFT's relaxation (4 atoms): 9 s on 4 vCPUs (Intel Xeon).", "VASP, optB86b-vdW relaxation (4 atoms, 49 k-points, 3 steps): 48 s on 16 vCPUs (Intel Xeon).", "VASP, optB86b-vdW single point with band energies (4 atoms, 100 k-points, bands at 77 k-points): 30 s on 16 vCPUs (Intel Xeon).", "Together these used 36 vCPU-minutes."]}}